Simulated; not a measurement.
{"formula": "YMo2SbO9", "space_group": "C2/c", "property": "point defect", "of": {"defect": "O vacancy", "site": ["O", "8f", 0.0806, 0.0147, 0.899]}, "method": {"name": "DD-RSH-CAM supercell at one k-point, with the atoms held where r²SCAN left them after a search in PBEsol, and corrected for its size", "program": "VASP 6.6.1, with our DFT code for the band gap and the permittivities, and pydefect 0.10.1 for the correction", "known_error": "Seven anion vacancies' levels were 0.2 eV from measured ones on average."}, "notes": ["The remaining notes are on the crystal's structure and ground state.", "In a wide-gap oxide of Ti, V, Nb, Ta, Mo or W, the gap in r²SCAN is typically 0 to 15% below the measured edge of absorption, by our tests."], "caution": "Some of these results are doubtful; see the notes after them.", "values": {"host_band_gap_eV": 5.46, "stable_charges": [2, 1, 0, -1], "transition_levels": [{"charges": "+2/+1", "above_valence_band_eV": 2.87, "below_conduction_band_eV": 2.59}, {"charges": "+1/0", "above_valence_band_eV": 4.4, "below_conduction_band_eV": 1.05}, {"charges": "0/-1", "above_valence_band_eV": 4.56, "below_conduction_band_eV": 0.9}]}, "structure": {"cell": {"a": 12.914, "b": 14.119, "c": 10.712, "beta": 123.86}, "sites": [["Y", "4e", 0, 0.1258, 0.25], ["Y", "4e", 0, 0.6714, 0.25], ["Mo", "8f", 0.1533, 0.1067, 0.0267], ["Mo", "8f", 0.2464, 0.1879, 0.6957], ["Sb", "8f", 0.135, 0.4822, 0.5343], ["O", "8f", 0.0182, 0.4416, 0.6011], ["O", "8f", 0.0806, 0.0147, 0.899], ["O", "8f", 0.0831, 0.2141, 0.9341], ["O", "8f", 0.1176, 0.263, 0.2729], ["O", "8f", 0.1343, 0.0883, 0.176], ["O", "8f", 0.1402, 0.1648, 0.5046], ["O", "8f", 0.1791, 0.269, 0.7549], ["O", "8f", 0.1876, 0.4085, 0.9231], ["O", "8f", 0.2133, 0.4232, 0.2013]], "relaxed_in": "r²SCAN", "starting_structure": "a calculated one from the Materials Project"}, "ground_state": {"method": "r²SCAN", "program": "our DFT code", "energy_above_hull_meV_per_atom": 0, "magnetic_order": "none"}, "notes_on_the_results": {"notes": ["Charges from +2 to −2 were calculated, in a supercell of 52 atoms whose images lie 9.6 Å apart. There, at one mean-value k-point, away from Γ, VASP relaxed eleven defect structures with PBEsol, and then, with r²SCAN, the best at each charge that the defect held. A relaxation stops, often at its first step in the second functional, once it is predicted to gain under 4 meV more in the first or 8 meV in the second, and that gain is counted. One that runs out of steps may have up to 50 meV left. The size correction (after Kumagai and Oba) uses a static permittivity of 9.2 to 13.6 by axis. Of three sites it is on the one that is lowest at a charge of +2, by 0.13 and 0.13 eV in PBEsol. Its other charges were started only there, and on another site its levels may differ. Of the nine sites that O has, only three were calculated.", "VASP then ran DD-RSH-CAM on five of the defect's structures and on the perfect cell, with the atoms held. Those are the states that were stable in r²SCAN or might become so, and the hybrid hasn't tested any other charge. The valence-band top is the perfect cell's highest level, moved by r²SCAN's step from its k-point to the true top, and the gap of 5.5 eV is DD-RSH-CAM's by our DFT code. These values leave out spin–orbit coupling, which hardly changes the ground state's gap. DD-RSH-CAM's share of exact exchange falls from 100% at short range to 27% at long range, which is the inverse of the crystal's electronic permittivity, and is half way between at 0.4 Å. Where a band edge is made of d levels whose shell isn't full, DD-RSH-CAM's gap can be far too wide: by 1 to 3 eV in the monoxides from MnO to NiO (Liu et al., 2020, J. Phys.: Condens. Matter 32, 015502). In our tests it is 0.7 eV too wide in TiO₂, whose shell is empty, and in LiCoO₂, whose cobalt has no moment, it is 6.5 eV where HSE06 gives 4.2.", "As the Fermi level rises through the gap, the defect's charge goes from +2 to +1, then 0, then −1. (+2/+1) lies 2.87 eV above the valence-band top and 2.59 eV below the conduction-band bottom. (+1/0) lies 4.40 eV above the valence-band top and 1.05 eV below the conduction-band bottom. (0/−1) lies 4.56 eV above the valence-band top and 0.90 eV below the conduction-band bottom.", "Counting from the valence-band top, the study from r²SCAN's energies, in HSE06's gap of 4.2 eV, has (+2/+1) at 2.31 eV; (+1/0) at 3.53 eV; (0/−1) at 3.70 eV. That puts (+2/+1) 1.92 eV, (+1/0) 0.70 eV and (0/−1) 0.53 eV below HSE06's conduction-band bottom.", "At a charge of +2, its nearest Mo (at first 1.73 Å away) moves about 0.8 Å outwards. At a charge of +1, with one unpaired electron and 82% of the atoms' spin on one Mo, its nearest Mo (at first 1.73 Å away) moves about 0.85 Å outwards. At a charge of 0, its nearest Mo (at first 1.73 Å away) moves about 0.1 Å inwards. At a charge of −1, with one unpaired electron and 81% of the atoms' spin on one Mo, its nearest Mo (at first 1.73 Å away) moves about 0.05 Å inwards.", "At a charge of 0, DD-RSH-CAM leaves a force of 1.8 eV/Å, net of any in the perfect cell, on an atom, so that state might gain up to some tenths of an eV by relaxing.", "The charge 0 is stable by only 0.08 eV, which is within this method's error, so it may not be stable at all. In the study in r²SCAN, the last electron at a charge of −1 is bound hardly more deeply, if at all, than one that traps itself in the perfect crystal, which gains 0.73 eV with its self-interaction avoided. So it may belong or pass to the host, and that charge may not be stable."]}, "run_times": {"this_property": ["Our DFT code, r²SCAN DFPT permittivity and Born charges with their ground state (52 atoms, 18 k-points, further k-points of its own for the field's response): 6 s on one H100 GPU.", "Our DFT code, RPA@r²SCAN dielectric matrix at one q-point with its ground state (52 atoms, 1 k-point, 3,383 empty bands, 100 eV screening cutoff): 3.4 min on 16 vCPUs (AMD EPYC).", "Our DFT code, DD-RSH-CAM single point (52 atoms, 8 k-points): 3.3 min on 32 vCPUs (AMD EPYC).", "Our DFT code, DD-RSH-CAM's screened stand-in single point with band energies (52 atoms, 8 k-points, bands at 2 k-points): 5.6 min on 32 vCPUs (AMD EPYC).", "Our DFT code, r²SCAN single point (52 atoms, 18 k-points): 14 s on 16 vCPUs (AMD EPYC).", "Our DFT code, HSE06 single point with band energies (52 atoms, 8 k-points, bands at 2 k-points): 4.5 min on 32 vCPUs (AMD EPYC).", "Our DFT code, r²SCAN single point with band energies (52 atoms, 3×3×3 k-mesh, bands at 4 k-points): 19 s on 16 vCPUs (AMD EPYC).", "Our DFT code, r²SCAN DFPT Γ-point phonons, permittivity and Born charges with their ground state (52 atoms, 18 k-points, further k-points of its own for the field's response): 5.3 min on 16 vCPUs (AMD EPYC).", "pydefect, finite-size charge corrections, 18 runs: 2 to 3 s each on 4 vCPUs, summing to 44 s.", "Its runs, timed or not, include those on the perfect crystal, and the semilocal search for the defect's structures."]}}